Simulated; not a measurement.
{"formula": "NiCu3", "space_group": "Pm-3m", "property": "electric field gradients and quadrupole couplings", "method": {"name": "r²SCAN", "program": "dft", "known_error": "In our tests on 74 crystals, 83 quadrupole couplings of various elements lay typically 10% from the measured ones, and within 25% four times in five, though small ones can be far off."}, "notes": ["The gradients are for atoms at rest. Vzz is the tensor's principal value of largest size. A coupling is the size of eQVzz/h, for the isotope's tabulated quadrupole moment Q (Stone, IAEA, INDC(NDS)-0833, 2021)."], "values": {"sites": {"Ni": {"Vzz_1e21_V_per_m2": 0.0}, "Cu": {"Vzz_1e21_V_per_m2": 1.54, "asymmetry": 0.0, "Vzz_axis": "along ⟨100⟩", "isotope": "63Cu", "quadrupole_coupling_size_MHz": 8.21, "highest_NQR_line_MHz": 4.11}}}, "structure": {"cell": {"a": 3.544}, "sites": [["Ni", "1a", 0, 0, 0], ["Cu", "3c", 0, 0.5, 0.5]], "relaxed_in": "r²SCAN", "starting_structure": "an ordered model of a disordered alloy, made by putting other elements into a structure from the Materials Project or the Crystallography Open Database and relaxing it with the learned potential PET-OMat"}, "ground_state": {"method": "r²SCAN", "program": "dft", "energy_above_hull_meV_per_atom": 32, "magnetic_order": "none"}, "notes_on_the_results": {"notes": ["Among the atoms of Cu, Vzz lies along 3 different directions.", "By Löwdin's projections, Cu's d orbitals hold 9.78 electrons, and dxy + dx²−y² − (dxz + dyz)/2 − dz² is −0.01, with z along the axis of Vzz. These counts move charge from anions to cations, so they compare only between sites with like neighbours, and to about 0.03 electron. A positive imbalance makes Vzz more positive, but uneven p orbitals, which aren't counted, often outweigh it.", "The remaining notes are on the crystal's structure and ground state.", "Another structure of this formula, one built by analogy with a form of PdCu₃, in space group P4/mmm, lies 6 meV per atom below the crystal."]}, "run_times": {"this_property": ["r²SCAN single point with electric field gradients, 2 runs (4 atoms): 11 s (8,192 k-points) and 22 s (21,296 k-points) on 4 vCPUs (AMD EPYC).", "r²SCAN single point (4 atoms, 4,394 k-points): 10 s on 4 vCPUs (AMD EPYC).", "Together these used 2.9 vCPU-minutes."]}}